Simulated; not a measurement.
{"formula": "Y6P2TeSe3", "space_group": "C2/m", "property": "surface energy and work function", "of": {"face": "(1 1 -2)", "termination": "Y6P2TeSe3, with Y6P2TeSe3 at 2.91 Å beneath it as cut"}, "method": {"name": "r²SCAN on a slab", "program": "dft", "known_error": "In our r²SCAN tests, work functions were 0.2 eV too low on average and up to 0.7 (37 faces of 16 crystals), and five elements' mean surface energies within 21% of measurement; compounds' are untested."}, "notes": ["The surface stress is rough: in our test on one face of a metal, it went from 0.8 to 1.9 N/m with the mesh and the thickness.", "The cut breaks 5.9 Y–Se (2.81 to 3.04 Å), 3.9 Y–P (2.78 to 2.81 Å) and 2.0 Y–Te (3.03 Å) bonds per nm², for the two new faces together.", "The slab is bare and stoichiometric. A learned potential (PET-OMat) chose its cut and starting positions, from which r²SCAN relaxed it. A reconstruction may have been missed, and no other thickness was tried.", "The values leave out spin–orbit coupling."], "structure": {"cell": {"a": 17.898, "b": 4.089, "c": 8.269, "beta": 103.05}, "sites": [["Y", "4i", 0.1731, 0, 0.572], ["Y", "4i", 0.1752, 0, 0.1139], ["Y", "4i", 0.4889, 0, 0.7257], ["P", "4i", 0.3318, 0, 0.663], ["Te", "2a", 0, 0, 0], ["Se", "2c", 0, 0, 0.5], ["Se", "4i", 0.3384, 0, 0.1637]], "relaxed_in": "r²SCAN", "starting_structure": "a calculated one from the Alexandria database", "slab": {"atoms": 48, "thickness_A": 11.6, "surface_cell": {"a": 9.18, "b": 11.63, "gamma": 71.7}}}, "values": {"surface_energy_J_per_m2": 0.64, "work_function_eV": 2.66, "tensile_surface_stress_averaged_over_directions_N_per_m": 1.5, "outer_atoms_move_out_from_slab_middle_A": {"Y": {"least": -0.36, "greatest": -0.09}, "Se": {"least": 0.03, "greatest": 0.22}, "P": 0.01, "Te": 0.42}}, "ground_state": {"method": "r²SCAN", "program": "dft", "energy_above_hull_meV_per_atom": 27, "magnetic_order": "none"}, "run_times": {"this_property": ["The learned potential PET-OMat, first guess at the structure, which DFT may not use (12 atoms): 8 s on 4 vCPUs (AMD EPYC).", "The learned potential PET-OMat, screening and relaxations of candidate slabs, 3 runs (at most 112 atoms): from 26 s (1 face) to 3.9 min (17 faces) on 16 vCPUs (AMD EPYC), summing to 4.9 min.", "r²SCAN relaxation in a fixed cell, 4 runs (cell with vacuum, 5 steps): from 1.7 min (24 atoms, 45 k-points) to 2.1 min (24 atoms, 36 k-points) on 16 vCPUs (Intel Xeon), summing to 7.6 min.", "r²SCAN single point, 8 runs: from 25 s (12 atoms, 690 k-points) to 2.7 min (48 atoms, 56 k-points, cell with vacuum) on 16 vCPUs, summing to 12 min.", "Together these used 6.4 vCPU-hours.", "These runs were for 4 cuts of its faces together."]}}